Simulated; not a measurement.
{"formula": "C8H8CuN10O4", "space_group": "P2_1/c", "property": "effective masses", "method": {"name": "r²SCAN+rVV10 without spin–orbit coupling or phonons, as the bare bands' conductivity masses, averaged over each edge's carriers at 300 K", "program": "The DFT code and BoltzTraP2 26.3.1"}, "notes": ["A carrier's mass is the harmonic mean over directions.", "The distance to the next band is the least at one k-point, among the states within 0.1 eV of the edge.", "A density-of-states mass is that of one band with both spins which would hold as many carriers.", "The moments are held in their order, which a real crystal may have lost at 300 K. Another order, even of nearly the same energy, can halve or double a heavy mass.", "Values are capped at 50 mₑ. A heavier mass is only rough, and the interpolation's noise can make it far too light.", "Coordinates of k are in the reciprocal axes of the conventional cell.", "The remaining notes are on the crystal's structure and ground state.", "Without a U, the gap in r²SCAN+rVV10 of a compound with moments on an open d shell can be several times too narrow.", "r²SCAN+rVV10 can choose the wrong magnetic order, or give one to a crystal that really has none."], "caution": "Some of these results are doubtful; see the notes after them.", "values": {"electron_mass_mₑ": "over 50", "electron_masses_by_direction_mₑ": {"at 18° from a": "over 50", "along b": "over 50", "at 18° from the normal to the ab plane": "over 50"}, "electron_density_of_states_mass_mₑ": 20, "effective_density_of_conduction_states_at_300_K_per_cm3": 2.2e+21, "conduction_bottom_at": "zone-boundary point k = (0.5, 0.5, −0.5)", "distance_to_the_next_conduction_band_of_its_spin_eV": 0.0, "distance_to_the_conduction_bottom_of_the_other_spin_eV": 1.13, "hole_mass_mₑ": 15, "hole_masses_by_direction_mₑ": {"along c": 5.1, "along b": "over 50", "normal to the bc plane": "over 50"}, "hole_density_of_states_mass_mₑ": 16, "effective_density_of_valence_states_at_300_K_per_cm3": 1.5e+21, "valence_top_at": "Γ", "distance_to_the_next_valence_band_of_its_spin_eV": 0.0, "distance_to_the_valence_top_of_the_other_spin_eV": 0.01}, "structure": {"cell": {"a": 6.907, "b": 13.568, "c": 6.766, "beta": 98.76}, "sites": [["Cu", "2a", 0, 0, 0], ["C", "4e", -0.0288, 0.2221, 0.0209], ["C", "4e", 0.0845, 0.1968, 0.5038], ["C", "4e", 0.288, 0.5644, 0.2142], ["C", "4e", 0.2553, 0.1695, 0.9668], ["O", "4e", 0.19, 0.5154, 0.8526], ["O", "4e", 0.4048, 0.6176, 0.7652], ["N", "4e", 0.0796, 0.139, -0.0025], ["N", "4e", 0.2119, 0.5346, 0.3442], ["N", "4e", 0.2623, 0.2318, 0.4694], ["N", "4e", 0.3228, 0.5773, 0.8921], ["N", "4e", 0.3866, 0.6046, 0.0852], ["H", "4e", 0.0568, 0.119, 0.5129], ["H", "4e", 0.1787, 0.7176, 0.4545], ["H", "4e", 0.375, 0.123, 0.9411], ["H", "4e", 0.38, 0.1901, 0.4477]], "relaxed_in": "r²SCAN+rVV10", "starting_structure": "a measured one from the Crystallography Open Database"}, "ground_state": {"method": "r²SCAN+rVV10", "program": "dft", "energy_above_hull_meV_per_atom": 445, "magnetic_order": "ferromagnetic", "kind_of_order_is_decided_in_this_method": false}, "notes_on_the_results": {"notes": ["Electrons, whose edge lies at the zone-boundary point k = (0.5, 0.5, −0.5): 260 mₑ at 18° from a, 350 along b and 790 at 18° from the normal to the ab plane, with a harmonic mean of 380. Their density-of-states mass, that of one band with both spins which would hold as many carriers as all their valleys do, is 19.6 mₑ. Two bands of one spin meet at the edge, to within 5 meV. The other spin's edge lies about 1.13 eV higher.", "Holes, whose edge lies at Γ: 5.09 mₑ along c, 230 along b and 940 normal to the bc plane, with a harmonic mean of 14.9. Their density-of-states mass, that of one band with both spins which would hold as many carriers as all their valleys do, is 15.6 mₑ. At the edge's own wavevector, the next band of its spin lies 0.02 eV lower. Among the states within 0.1 eV of the edge, that vertical distance falls to zero. The other spin's edge lies about 0.01 eV lower.", "HSE06 puts the valence top at zone-boundary point k = (0.5, 0, 0), so the holes' masses may differ from these.", "The gap of these bands, 1.88 eV, is well under HSE06's, 3.50, but HSE06 can overstate the gaps of such compounds, so either may be the nearer.", "The remaining notes are on the crystal's structure and ground state.", "Its volume ends 5% smaller and its cell's c ends 6% shorter than in the measured structure from which it began. The calculation leaves out thermal and zero-point expansion.", "The magnetic order is undecided, since the lowest states are too close to rank with confidence."], "on_the_method": {"known_error": "We have no test on magnets or on crystals of molecules or on bands as narrow as its electrons' and holes', whose masses depend strongly on the functional, and whose real carriers often hop as small polarons."}}, "run_times": {"this_property": ["r²SCAN+rVV10 single point with band energies, 5 runs (62 atoms, 72 k-points, spin-polarised): from 68 s (bands at 2 k-points) to 7.2 min (bands at 320 k-points) on 16 vCPUs (Intel Xeon), summing to 19 min.", "BoltzTraP2, band interpolation and Boltzmann transport (62 atoms, 14 bands, 170 irreducible k-points): 5 s on 4 vCPUs (Intel Xeon).", "Together these used 5.0 vCPU-hours."]}}